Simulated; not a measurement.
{"formula": "Ag4V2O7", "space_group": "Pbca", "property": "a calculation that gave no result", "of": "the gap in HSE06 with spin–orbit coupling, also where it is narrow", "method": {"name": "HSE06 with spin–orbit coupling, starting from the crystal as relaxed in r²SCAN", "program": "dft", "in_general": "HSE06 is made self-consistent with spin–orbit coupling, on the ground state's structure, without temperature or zero-point motion. On 19 semiconductors relaxed in r²SCAN, five with Pb or Bi, it missed measured gaps by 0.16 eV on average. Those of the diamond and zinc-blende types were 0.1 to 0.4 eV too narrow, and inverted ones too narrow or closed. In halide perovskites, tested apart, gaps were at least 0.5 eV too narrow. The DFT code gives the levels, and our own scripts find the band edges among them, starting from where r²SCAN has them with the coupling and HSE06 without it."}, "notes": ["Its times may leave out other runs that it had begun."], "structure": {"cell": {"a": 10.783, "b": 14.11, "c": 18.734}, "sites": [["Ag", "8c", 0.0016, 0.1542, 0.0914], ["Ag", "8c", -0.0045, 0.6195, 0.9164], ["Ag", "8c", 0.005, 0.1132, 0.4237], ["Ag", "8c", 0.0169, 0.1234, 0.9119], ["Ag", "8c", 0.2261, 0.0863, 0.677], ["Ag", "8c", 0.2528, 0.1298, 0.3343], ["Ag", "8c", 0.2498, 0.1224, 0.8343], ["Ag", "8c", 0.2366, 0.1693, 0.1656], ["V", "8c", 0.0127, 0.7385, 0.7388], ["V", "8c", 0.0135, 0.0345, 0.2464], ["V", "8c", 0.242, 0.0102, 0.9978], ["V", "8c", 0.2406, 0.7189, 0.5004], ["O", "8c", 0.0199, 0.0593, 0.7024], ["O", "8c", 0.0376, 0.6406, 0.2064], ["O", "8c", 0.0631, 0.5267, 0.3324], ["O", "8c", 0.0767, 0.7565, 0.3216], ["O", "8c", 0.0932, 0.6701, 0.6799], ["O", "8c", 0.1241, 0.7035, -0.0074], ["O", "8c", 0.1294, 0.0931, 0.0068], ["O", "8c", 0.144, 0.224, 0.7616], ["O", "8c", 0.1573, 0.5116, 0.0676], ["O", "8c", 0.1631, 0.2193, 0.4277], ["O", "8c", 0.1658, 0.6035, 0.501], ["O", "8c", 0.1712, 0.0451, 0.2337], ["O", "8c", 0.1821, 0.2272, 0.5795], ["O", "8c", 0.1834, 0.5159, 0.9175]], "relaxed_in": "r²SCAN", "starting_structure": "a measured one from the Crystallography Open Database"}, "notes_on_the_results": {"notes": ["For this cell, the hybrid's levels with spin–orbit coupling need more than 48 GiB of memory, and no run with more gave a result here."]}, "run_times": {"this_calculation": ["HSE06 single point (208 atoms, 2 k-points): 2.5 min on 32 vCPUs (AMD EPYC).", "r²SCAN+SOC single point with band energies (208 atoms, 4 k-points, with a search for the band edges over many further k-points): 38 min on 16 vCPUs (Intel Xeon).", "The DFT code, check of an input that wasn't run, unfinished, 2 runs: 3.1 to 3.2 min each on 32 vCPUs (Intel Xeon).", "Together these used 15 vCPU-hours."]}}